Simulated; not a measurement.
{"property": "capture of carriers at a defect's level", "host": "wurtzite GaN", "formula": "GaN", "space_group": "P6_3mc", "defect": "Sc on a site of Ga next to an interstitial F", "symbol": "Sc_Ga–F_i", "level": "(+1/0)", "series": ["Capture at the levels of Sc_Ga–F_i in wurtzite GaN", "Capture at the (+1/0) level of Sc_Ga in wurtzite GaN, alone and with a neighbouring defect", "Capture at the (+1/0) level of F_i in wurtzite GaN, alone and with a neighbouring defect"], "method": "Every value is calculated by DFT, and not measured, in our plane-wave PAW DFT code. Each is under its method's name: the screened hybrid HSE06; DD-r²SCAN, which is r²SCAN with a share of 1/ε∞ = 0.184 of unscreened exact exchange; the middle-range hybrid HISS; or plain r²SCAN, whose gap is too narrow. The cell has 156 sites, on r²SCAN's lattice, with one mean-value k-point and smooth cutoffs centred on 510 eV (HSE06 and HISS) and 570 eV (DD-r²SCAN and r²SCAN). Each charge's start came from a search of many sites, shapes and spins in r²SCAN and HSE06, on an earlier build. HSE06 relaxed those starts. To find two states that a downhill path joins, one charge's structure is then given the other charge and relaxed. Each method relaxed both states at those spins, and followed each along the line through the minima, with closed shells kept unpolarised. Lower electronic states were searched for at both minima's structures, and not at the other points. The points take a looser SCF tolerance than the default, which moved a test's energy by under 0.2 meV. Where the carrier leaves its orbital on the defect, the difference of the two curves is extended as a straight line. Levels have Kumagai and Oba's correction (Phys. Rev. B 89, 195205), and count from that method's own band edges. The ions beyond the cell are added, as a second vibration that a point charge displaces, to the relaxation energies, Huang–Rhys factors, light, barriers and cross-sections. Cross-sections follow Alkauskas, Yan and Van de Walle (Phys. Rev. B 90, 075202), on each method's anharmonic curves. All take HSE06's electron–phonon coupling with the bands within 26 meV of the edge, uncorrected for the cell's charge, and a point charge's Sommerfeld factor at HSE06's harmonic mean mass. That analysis is by our own code. There is no spin–orbit coupling, dispersion term, vibrational entropy or narrowing of the gap by vibrations.", "lab_check": {"result": "This kind missed most of the marks that were set before it was compared with measurements. Only its levels passed. The figures are HSE06's, mostly for Si, Ge and GaN, and no gate oxide or silicon nitride was checked.", "levels": "Passed in HSE06 and DD-r²SCAN, and missed in the other two. 55 of 57 were found, and missed by 0.13 eV on average (10% of the gap), and by up to 0.67. DD-r²SCAN's missed by 0.13, HISS's by 0.18 and r²SCAN's by 0.28. Differences within a host missed by 0.14 eV, which is 90% of their mean size, though those over 0.2 eV had the right sign in 93% of pairs. The only three in oxides (Ga₂O₃ and ZnO) were all about 0.4 eV too shallow (34 to 71% of their depth). HSE06's gaps of GaN and AlN are 8% too narrow, and the other hybrids' 5 to 16% too wide. Oxides' gaps may be further off.", "relaxation_energies": "Missed. 20 were too large by 0.17 eV on average (53% of the measured mean), as an offset and not a factor, and the other hybrids' were larger still. In GaN about 0.07 eV of that comes from how the measured ones are defined. Changes within a host were good to 28%, and those over 0.1 eV had the right sign in 96% of pairs. Ten phonon energies were 37% too low, largely as they leave out the ions beyond the cell.", "light": "Missed. All 16 energies were too low, by 0.45 eV on average (17%; DD-r²SCAN's missed by 12% and HISS's by 11%) and by up to 1.3 in ZnO, though changes over 0.2 eV within a host all had the right sign. Ten widths in GaN were within 11% on average, but their order was unreliable.", "cross_sections": "Missed badly. 30 of 44 got a value. The 16 that release under three times their relaxation energy were off by a median factor of 10, and by up to 10⁵. The other 14 were off by a median factor of about 6,000, and by up to 10¹⁰ or more, nearly all too low, as were all 7 at attractive centres.", "barriers": "Missed. The cross-sections' own had a value for only 11, which missed by 0.02 eV on average, or as much as their size. Of the 16 classical barriers on the curves, 8 were under 0.1 eV, and the rest were 0.12 to 2.3 eV. So a high barrier or a small cross-section here doesn't show that the real capture is slow."}, "known_error": "A random sample, of 69 levels of 25 defects, was repeated in HSE06 in a cell about twice as large, at one k-point. In gaps over 2 eV the levels moved by 0.3% of the gap on average, the relaxation energies by 1.5% of their mean and the barriers by 5% of theirs. In narrower gaps those were 1.3%, 7% and 27%, the last mostly in a few cases. Cross-sections typically moved under twofold, but at worst by over 10⁵ (in Ge). By the later, fuller set of those repeats, about one in nine distances between the minima, and one in seven Huang–Rhys factors, moved by 10% or more. Searching 26 crossings in all coordinates changed their barriers by about 20% of their mean, and lowered 5 by over 0.1 eV. In a small cell, VASP's HSE06 repeated 172 sums of the two relaxation energies to 0.3% of their mean in the wider gaps, and to 0.5% in the narrower. In one more it ended in another electronic state, and was 55% higher. A barrier that rests on an extended curve is rough. Searching 61 defects again, with three times the random moves, found a lower state at 7 of their 183 stable charges (4%).", "definitions": "Q is the mass-weighted distance along the straight line from the higher charge's minimum (x = 0) to the lower's (x = 1). A charge's relaxation energy is its energy at the other's structure above its own minimum. Its phonon energy is from the cell's curvature along Q about that minimum, and its Huang–Rhys factor counts the phonons in its relaxation. A barrier on the curves is the least classical energy at which the two states meet, with the carrier at its band's edge. Tunnelling or a crossing off the line can make a real activation energy far lower, and a repulsive centre's field adds to it. Marcus's is (released − λ)²/4λ, for the mean relaxation energy λ, where the two are within twofold. A capture is inverted if it releases more than the final charge's relaxation energy. Light's energies are vertical ones, between the level and that band's edge. They're given where they lie in the gap and both charges keep the carrier on the defect, and don't show that it glows. A width is at half height, for a Gaussian. It takes one vibration along the line for all those in the cell, and so is narrower than they would give wherever soft and stiff ones both take part. A cross-section is for direct capture by many phonons alone, into one final structure, and is the coefficient over √(3kT/m), with the density-of-states mass. It leaves out capture through excited or hydrogen-like states, other vibrations, Auger capture and light, so a real one can be far larger. The carrier is taken to be in its band, though many oxides trap holes by themselves. A host's atom between the sites, with an empty site beside it, has sometimes just swung aside by about 1 Å, with its bonds whole. A small v is a vacancy.", "notes_with_values_in_HSE06_unless_they_name_another_method": ["Some of these results are doubtful; see the notes after them."], "band_gap_eV": {"HSE06": 3.21, "DD-r²SCAN": 3.69, "HISS": 4.06, "r²SCAN": 2.36}, "level_above_valence_band_eV": {"HSE06": 0.68, "DD-r²SCAN": 0.65, "HISS": 0.96, "r²SCAN": -0.08}, "distance_between_the_minima_u½Å": {"HSE06": 6.03, "DD-r²SCAN": 6.1, "HISS": 6.33, "r²SCAN": 6.13}, "longest_move_of_an_atom_Å": {"HSE06": 1.2, "DD-r²SCAN": 1.22, "HISS": 1.29, "r²SCAN": 1.21}, "part_of_each_relaxation_energy_from_ions_beyond_the_cell_eV": 0.14, "states": [{"charge": 1, "net_spin_μB": 0, "structure_in_HSE06": "One Sc lies 0.91 Å from a 4-fold site of Ga, with 1 F at 1.97 Å, 4 N at 2.03 to 2.21 Å and 3 Ga at 2.70 to 2.71 Å. One F lies 0.95 Å from a 4-fold site of N, with 1 N at 1.45 Å and 1 Sc at 1.97 Å. Those two atoms are 1.97 Å apart.", "relaxation_is_a_rough_one_from_an_extended_curve_in": "HSE06 and DD-r²SCAN", "relaxation_energy_eV": {"HSE06": 1.6, "DD-r²SCAN": 1.52, "HISS": 2.05, "r²SCAN": 0.75}, "phonon_energy_meV": {"HSE06": 27, "DD-r²SCAN": 26, "HISS": 27, "r²SCAN": 24}, "Huang_Rhys_factor": {"HSE06": 56.0, "DD-r²SCAN": 54.0, "HISS": 73.0, "r²SCAN": 26.0}}, {"charge": 0, "net_spin_μB": 1, "structure_in_HSE06": "One Sc lies 0.64 Å from a 4-fold site of Ga, with 1 F at 1.93 Å and 4 N at 2.05 to 2.46 Å. One F lies between the sites, with 1 Sc at 1.93 Å, 6 N at 2.17 to 2.77 Å and 4 Ga at 2.30 to 2.47 Å. Those two atoms are 1.93 Å apart.", "relaxation_is_a_rough_one_from_an_extended_curve_in": "HSE06, DD-r²SCAN, HISS and r²SCAN", "relaxation_energy_eV": {"HSE06": 3.96, "DD-r²SCAN": 3.93, "HISS": 4.33, "r²SCAN": 3.48}, "phonon_energy_meV": {"HSE06": 34, "DD-r²SCAN": 35, "HISS": 36, "r²SCAN": 34}, "Huang_Rhys_factor": {"HSE06": 110.0, "DD-r²SCAN": 110.0, "HISS": 120.0, "r²SCAN": 100.0}}], "electron_capture": {"reaction": "Sc_Ga–F_i(+1) + e⁻ → Sc_Ga–F_i(0)", "centre": "attractive", "energy_released_eV": {"HSE06": 2.54, "DD-r²SCAN": 3.04, "HISS": 3.1, "r²SCAN": 2.44}, "barrier_rests_on_an_extended_curve_in": "r²SCAN", "barrier_on_the_curves_eV": {"DD-r²SCAN": 0.07}, "no_cross_section": "No usable electron–phonon coupling was obtained."}, "hole_capture": {"reaction": "Sc_Ga–F_i(0) + h⁺ → Sc_Ga–F_i(+1)", "centre": "neutral", "energy_released_eV": {"HSE06": 0.68, "DD-r²SCAN": 0.65, "HISS": 0.96, "r²SCAN": -0.08}, "no_cross_section": "No usable electron–phonon coupling was obtained."}, "agreement_between_methods": {"the_level_lies": {"in the gap's lower half": "HSE06, DD-r²SCAN and HISS", "outside the gap": "r²SCAN"}, "the_lower_barrier_on_the_curves_is": {"the electron's": "HSE06, DD-r²SCAN, HISS and r²SCAN"}, "the_electron's_capture_is": {"not inverted": "HSE06, DD-r²SCAN, HISS and r²SCAN"}, "the_hole's_capture_is": {"not inverted": "HSE06, DD-r²SCAN, HISS and r²SCAN"}, "range_of_λ_among_the_hybrids_as_percent_of_its_mean": 16}, "atoms_in_HSE06": {"orbital_that_takes_the_carrier": "By Löwdin's projections at x = 0.5 and one k-point, which can make like atoms differ, it has 62% on N1 (mostly p), 17% on F1 (mostly p) and 6% on N6 (mostly p), and 3% on the half of the atoms that is furthest from the defect.", "bonds_and_near_distances_that_change_most_Å_from_+1_to_0": ["N1–F1 1.452 → 2.166", "N5–Sc1 2.206 → 2.461", "Ga3–Sc1 2.702 → 2.844", "Ga4–Sc1 2.703 → 2.841", "Ga5–Sc1 2.715 → 2.842", "N1–Ga2 1.976 → 1.894"], "columns": "atom | place at x = 0, in Å from the defect's middle | move to x = 1, in Å | moments at x = 0 and 1, in μB | Bader charges likewise", "nearest_atoms": ["Sc1 | -0.12 0.05 -0.97 | 0.07 0.04 0.28 | 0.00 0.01 | 1.94 1.98", "F1 | 0.12 -0.05 0.97 | 0.91 0.76 -0.20 | 0.00 0.08 | -0.55 -0.81", "N1 | -0.12 0.05 2.40 | -0.07 -0.04 0.01 | 0.00 0.70 | -0.79 -1.24", "N2 | -1.88 -0.95 -0.83 | 0.05 0.03 0.09 | 0.00 0.00 | -1.72 -1.75", "N3 | -0.13 2.07 -0.83 | -0.04 0.07 -0.05 | 0.00 0.00 | -1.72 -1.73", "N4 | 1.65 -0.97 -0.87 | 0.02 -0.06 -0.01 | 0.00 0.00 | -1.71 -1.73", "N5 | -0.12 0.05 -3.18 | 0.01 0.00 0.02 | 0.00 0.00 | -1.72 -1.73", "Ga1 | 1.59 -0.94 2.69 | -0.07 0.05 -0.10 | 0.00 0.01 | 1.71 1.72", "Ga2 | -1.83 -0.93 2.63 | -0.01 -0.01 -0.06 | 0.00 0.03 | 1.70 1.69", "Ga3 | -1.87 -0.95 -2.77 | 0.07 0.04 0.07 | 0.00 0.00 | 1.65 1.66", "Ga4 | -0.12 2.07 -2.77 | -0.01 -0.03 0.00 | 0.00 0.00 | 1.65 1.67", "Ga5 | 1.63 -0.96 -2.79 | -0.04 0.00 0.02 | 0.00 0.00 | 1.65 1.67", "N6 | -1.73 -0.88 4.55 | -0.02 -0.01 -0.02 | 0.00 0.07 | -1.68 -1.67"]}, "curves_in_HSE06": {"columns": "x | Q in u½Å | the cell's energy in eV above its own minimum, of Sc_Ga–F_i(+1) | of Sc_Ga–F_i(0). Brackets mark a point that the curve leaves out, as one charge's electrons are changing their state there or before it, and a dash one that wasn't obtained.", "points": ["-0.92 | -5.54 | 2.722 | (5.384)", "-0.70 | -4.23 | 1.338 | (4.363)", "-0.45 | -2.72 | 0.516 | (3.549)", "-0.20 | -1.21 | 0.119 | (3.157)", "0.00 | 0.00 | 0.000 | (3.042)", "0.10 | 0.60 | 0.035 | (3.075)", "0.20 | 1.21 | 0.137 | 2.615", "0.30 | 1.81 | 0.297 | 2.081", "0.40 | 2.41 | 0.491 | 1.575", "0.50 | 3.02 | 0.694 | 1.120", "0.60 | 3.62 | 0.886 | 0.733", "0.70 | 4.22 | 1.053 | 0.422", "0.80 | 4.83 | 1.191 | 0.192", "0.90 | 5.43 | 1.303 | 0.049", "1.00 | 6.03 | (1.403) | 0.000", "1.17 | 7.06 | (1.628) | 0.153", "1.33 | 8.05 | (2.037) | 0.625", "1.49 | 8.97 | (2.730) | 1.435", "1.63 | 9.86 | (3.793) | 2.641"]}, "host_crystal": {"primitive_cell_Å": ["3.1839 0.0000 0.0000", "-1.5920 2.7574 0.0000", "0.0000 0.0000 5.1846"], "supercell_matrix": [[3, -1, 1], [-2, -3, 2], [1, -2, -2]], "nearest_image_Å": 12.6, "means_over_directions_in_r²SCAN": {"optical_permittivity": 5.43, "static_permittivity": 9.95, "mean_longitudinal_optical_phonon_meV": 91}, "masses_of_one_band_and_valley_in_HSE06": {"electron": {"density_of_states": 0.2, "harmonic_mean": 0.2}, "hole": {"density_of_states": 1.4, "harmonic_mean": 0.51}}}, "notes_on_the_results": {"notes_with_values_in_HSE06_unless_they_name_another_method": ["The search for starts, in HSE06 or r²SCAN, met a state well under its own lowest Sc_Ga–F_i(+1), at this charge or another, in which the host had rearranged further or another defect had formed. That state wasn't taken as a start.", "At the other charge's structure Sc_Ga–F_i(+1) has a lower electronic state than the one whose values are given: by 0.71 eV in HISS (net spin 2 μB) and 0.42 eV in r²SCAN (net spin 2 μB).", "Sc_Ga–F_i(0) is never the lowest charge (a negative U), by at least 0.08 eV: +1 and -1 are equal at 0.59 eV from the valence band's edge.", "When the lowest Sc_Ga–F_i(+1) was given an electron, a carrier stayed spread over the cell as it relaxed.", "In HSE06, DD-r²SCAN, HISS and r²SCAN an atom moves by over 0.6 Å, so one straight vibration describes the change only roughly.", "In r²SCAN the level lies outside the gap, so one of the two charges would give up its carrier to a band.", "In r²SCAN the relaxation energy of Sc_Ga–F_i(+1) is from a calculated point that the curves leave out, where the carrier has partly spread. The extended curve passes above it, at 1.20 eV, since the spreading lowers that point and the extension can overshoot."]}, "run_times": ["HSE06 relaxation and search for lower electronic states in our DFT code, 4 runs (157 atoms): 23 to 29 s each on one H100.", "HSE06 in our DFT code: both charges' relaxations, the points of both curves, and the searches for lower electronic states (157 atoms): 270 s on one H100.", "HSE06 relaxation of the perfect supercell, and band edges in the primitive cell, in our DFT code (156 atoms): 16 s on one H200.", "DD-r²SCAN in our DFT code: both charges' relaxations, the points of both curves, and the searches for lower electronic states (157 atoms): 337 s on one H100.", "DD-r²SCAN relaxation of the perfect supercell, and band edges in the primitive cell, in our DFT code (156 atoms): 23 s on one H200.", "HISS in our DFT code: both charges' relaxations, the points of both curves, and the searches for lower electronic states (157 atoms): 326 s on one H100.", "HISS relaxation of the perfect supercell, and band edges in the primitive cell, in our DFT code (156 atoms): 27 s on one H200.", "r²SCAN in our DFT code: both charges' relaxations, the points of both curves, and the searches for lower electronic states (157 atoms): 1,551 s on 32 vCPUs (AMD EPYC 9755).", "r²SCAN relaxation of the perfect supercell, and band edges in the primitive cell, in our DFT code (156 atoms): 24 s on 32 vCPUs (AMD EPYC)."]}